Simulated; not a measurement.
{"formula": "Sn3(PO4)F3", "space_group": "R3", "property": "phonon spectrum", "method": {"name": "harmonic phonons by finite displacements in r²SCAN", "program": "Our DFT code for the forces and phonopy 4.13 for the interpolation, with our own scripts for the force constants and sums", "known_error": "In our tests of r²SCAN, 11 of 136 crystals with a measured structure had an imaginary mode, and in 7 crystals whose lowest mode was at 20i to 73i cm⁻¹, VASP's lay within 9 cm⁻¹ of it."}, "notes": ["The LO–TO splitting is from Born charges and ε∞ found by perturbation theory in our DFT code with r²SCAN.", "The optical frequencies at Γ are without the shift of the longitudinal modes.", "The zone's boundary is listed only where a wave doubles the cell.", "A negative frequency is an imaginary one.", "Wavevectors q are in the reciprocal axes of the conventional cell. After ≡ comes the shortest equivalent one.", "The values leave out spin–orbit coupling.", "The remaining notes are on the crystal's structure and ground state.", "The gap in r²SCAN is typically 20 to 30% too narrow, by our tests."], "caution": "Some of these results are doubtful; see the notes after them.", "values": {"has_imaginary_modes": null, "highest_frequency_cm-1": 1087, "optical_frequencies_at_gamma_cm-1": [62, 62, 76, 86, 86, 96, 112, 113, 113, 166, 166, 200, 215, 215, 224, 258, 258, 268, 375, 393, 393, 426, 426, 544, 574, 574, 938, 990, 1045, 1045], "highest_longitudinal_frequency_at_gamma_cm-1": 1087, "frequencies_at_zone_boundary_cm-1": {"q = (0, 0, 3/2) ≡ (0, 1, 1/2)": [9, 35, 35, 53, 61, 61, 83, 96, 96, 132, 134, 134, 148, 175, 175, 219, 230, 230, 259, 259, 303, 385, 385, 413, 420, 420, 547, 593, 593, 960, 1008, 1029, 1029], "q = (1/2, 0, 1/2)": [18, 37, 55, 63, 74, 79, 90, 95, 99, 119, 126, 136, 151, 169, 175, 207, 226, 232, 256, 262, 320, 380, 390, 402, 419, 446, 551, 583, 590, 960, 1017, 1030, 1031], "q = (0, 1/2, 1) ≡ (1/2, 1/2, 0)": [28, 39, 47, 59, 68, 73, 78, 88, 104, 109, 124, 138, 152, 162, 208, 217, 218, 230, 261, 274, 279, 369, 399, 406, 424, 470, 544, 575, 582, 939, 990, 1054, 1082]}, "dispersion_cm-1": {"(ζ, 0, 0)": {"ζ = 0": [0, 0, 0, 62, 76, 76, 86, 91, 96, 112, 113, 132, 166, 187, 200, 215, 224, 224, 258, 268, 282, 375, 393, 397, 426, 482, 544, 574, 583, 938, 990, 1045, 1087], "ζ = 1/8*": [-11, 6, 17, 62, 74, 77, 86, 91, 97, 108, 117, 133, 166, 186, 200, 215, 224, 225, 259, 269, 282, 375, 394, 397, 425, 482, 544, 574, 583, 939, 990, 1046, 1087], "ζ = 3/4*": [30, 39, 47, 60, 64, 70, 82, 89, 102, 110, 124, 139, 151, 165, 206, 216, 223, 225, 262, 275, 278, 368, 400, 405, 429, 464, 544, 575, 582, 939, 990, 1058, 1077], "ζ = 3/2": [28, 39, 47, 59, 68, 73, 78, 88, 104, 109, 124, 138, 152, 162, 208, 217, 218, 230, 261, 274, 279, 369, 399, 406, 424, 470, 544, 575, 582, 939, 990, 1054, 1082]}, "(ζ, ζ, 0)": {"ζ = 0": [0, 0, 0, 62, 76, 76, 86, 91, 96, 112, 113, 132, 166, 187, 200, 215, 224, 224, 258, 268, 282, 375, 393, 397, 426, 482, 544, 574, 583, 938, 990, 1045, 1087], "ζ = 1/12*": [-11, 7, 19, 62, 73, 77, 86, 91, 97, 108, 117, 133, 165, 186, 200, 216, 224, 225, 259, 269, 282, 375, 394, 397, 425, 481, 544, 574, 583, 939, 990, 1046, 1087], "ζ = 1/3*": [23, 30, 44, 60, 67, 74, 81, 89, 102, 106, 122, 138, 157, 168, 206, 216, 220, 229, 260, 273, 279, 370, 397, 403, 424, 473, 544, 575, 582, 939, 990, 1051, 1083], "ζ = 1/2": [28, 39, 47, 59, 68, 73, 78, 88, 104, 109, 124, 138, 152, 162, 208, 217, 218, 230, 261, 274, 279, 369, 399, 406, 424, 470, 544, 575, 582, 939, 990, 1054, 1082]}, "(0, 0, ζ)": {"ζ = 0": [0, 0, 0, 62, 62, 76, 86, 86, 99, 113, 113, 131, 166, 166, 200, 215, 215, 228, 258, 258, 335, 393, 393, 395, 426, 426, 566, 574, 574, 947, 1044, 1045, 1045], "ζ = 3/4": [38, 48, 50, 69, 70, 74, 79, 83, 98, 119, 123, 135, 141, 165, 187, 212, 224, 236, 252, 262, 299, 378, 398, 406, 410, 467, 550, 581, 582, 951, 1003, 1049, 1050], "ζ = 3/2": [9, 35, 35, 53, 61, 61, 83, 96, 96, 132, 134, 134, 148, 175, 175, 219, 230, 230, 259, 259, 303, 385, 385, 413, 420, 420, 547, 593, 593, 960, 1008, 1029, 1029]}}, "density_of_states": {"bin_width_cm-1": 100, "percent_of_modes": [25, 19, 17, 8, 9, 9, 0, 0, 0, 4, 8], "percent_imaginary": 0.1}, "mean_frequency_cm-1": null, "zero_point_energy_meV_per_atom": null, "vibrational_entropy_J_per_K_mol_atoms": null, "isochoric_heat_capacity_J_per_K_mol_atoms": null}, "measured": ["Measured: highest zone-centre phonon 1058 cm⁻¹ (powder, FTIR absorption in KBr)."], "structure": {"cell": {"a": 11.953, "c": 4.64}, "sites": [["Sn", "9b", 0.0962, 0.5488, 0], ["P", "3a", 0, 0, 0.8362], ["O", "3a", 0, 0, 0.5008], ["O", "9b", 0.0853, 0.9447, 0.9357], ["F", "9b", 0.1315, 0.3966, 0.055]], "relaxed_in": "r²SCAN", "starting_structure": "a measured one from the Crystallography Open Database"}, "ground_state": {"method": "r²SCAN", "program": "our DFT code", "energy_above_hull_meV_per_atom": 0, "magnetic_order": "none"}, "notes_on_the_results": {"notes": ["The force constants are from frozen waves at 6 distinct wavevectors, on a superlattice that is at least 15 Å across. One more wave was calculated, where the interpolation was imaginary. One further wave was calculated apart, and the interpolation doesn't use it.", "It isn't settled whether any mode is imaginary. The lowest calculated mode is 3i cm⁻¹ at q = (1/6, 2/3, 1/2). That mode's stiffness is within the calculation's noise of zero. It has 42% of its kinetic energy on F, 37% on Sn and 19% on O, and moves the atoms mostly perpendicular to c. F moves furthest.", "The sums over the modes don't count as values, since they need every mode to be real, which is in doubt. With every imaginary mode, which is 0.1% of all, taken as a real one of the same size, the sums over the zone give a mean frequency of 327 cm⁻¹, a zero-point energy of 60.7 meV per atom, and at 298 K an entropy of 28.0 and a heat capacity of 19.7 J/(K·mol of atoms). The lowest gap in the spectrum runs from 238 to 251 cm⁻¹.", "The dispersion's lines are in the reciprocal axes of the conventional cell, and run from Γ up to the wave that doubles the primitive cell. A point with * is interpolated, which is least sure for the lowest branches, and can make a real mode imaginary. At ζ = 0 the longitudinal modes have their shift for that direction. A mode with * that lies below the lowest calculated one may be the interpolation's own error. Here the interpolation may well make the lowest modes too soft."]}, "run_times": {"this_property": ["Our DFT code, r²SCAN single point, 102 runs: from 11 s (11 atoms, 64 k-points) to 40 s (11 atoms, 144 k-points) on 4 vCPUs (AMD EPYC), summing to 43 min.", "Our DFT code, r²SCAN single point, 110 runs: from 17 s (44 atoms, 16 k-points) to 1.8 min (88 atoms, 18 k-points) on 16 vCPUs (AMD EPYC), summing to 82 min.", "Our DFT code, r²SCAN DFPT permittivity and Born charges with their ground state (11 atoms, 54 k-points, further k-points of its own for the field's response): 9 s on 16 vCPUs (AMD EPYC).", "phonopy, phonon spectrum and thermal properties from given force constants (11 atoms): 5 s on 4 vCPUs (AMD EPYC).", "phonopy, phonon density of states from given force constants (11 atoms): 3 s on 4 vCPUs (AMD EPYC).", "phonopy, phonon dispersion from given force constants (11 atoms): 1 s on 4 vCPUs (AMD EPYC).", "Together these used 25 vCPU-hours."]}}